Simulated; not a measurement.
{"formula": "Cr2MnCo", "space_group": "P4mm", "property": "Bader charges", "method": {"name": "r²SCAN, with Bader's analysis of the density", "program": "our DFT code", "known_error": "In our tests on over 100 crystals, our DFT code's and VASP's mean charges of an element differed by 0.01 e in the median, and by about 0.3 e at most, in perchlorates, where our DFT code's match a calculation with all the electrons."}, "notes": ["Sites are numbered by element in the order of the structure's list, and are given only where an element's atoms differ by 0.05 e or more.", "A Bader charge is not an oxidation state: in a salt it's usually smaller, and in an alloy it also counts how the atoms share the space.", "Our own script averages the atoms' charges, and gives any maximum of the density on a bond between two like atoms of a non-metal or metalloid to those atoms.", "Electrons between the atoms, as in an electride, count as an atom's unless the density has a maximum there.", "The remaining notes are on the crystal's structure and ground state.", "r²SCAN puts the magnetic metals Cr, Fe and Co too low in energy beside many of their compounds, so one that has been made can seem unstable, most of all where that element is among its competing phases.", "r²SCAN can give a metal moments that are too large, or that the real one lacks, and can choose the wrong order.", "r²SCAN's large moments on Cr made several metals' volumes over 5% too large in our tests."], "structure": {"cell": {"a": 2.938, "c": 5.753}, "sites": [["Cr", "1a", 0, 0, 0], ["Cr", "1b", 0.5, 0.5, 0.2595], ["Mn", "1a", 0, 0, 0.5216], ["Co", "1b", 0.5, 0.5, 0.767]], "relaxed_in": "r²SCAN", "starting_structure": "a calculated one from the Alexandria database"}, "values": {"mean_charges_e": {"Cr": 0.23, "Mn": 0.19, "Co": -0.66}, "charges_of_unlike_sites_e": {"Cr1": 0.33, "Cr2": 0.13}, "mean_basin_volumes_Å3": {"Cr": 12.1, "Mn": 12.1, "Co": 13.4}}, "ground_state": {"method": "r²SCAN", "program": "our DFT code", "energy_above_hull_meV_per_atom": 93, "magnetic_order": "ferrimagnetic"}, "run_times": {"this_property": ["Our DFT code, r²SCAN single point with Bader charges (4 atoms, 4,096 k-points, spin-polarised): 3.5 min on 4 vCPUs (Intel Xeon)."]}}